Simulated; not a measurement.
{"formula": "YPaSe4", "space_group": "C2/m", "property": "spin–orbit splittings at the band edges", "method": {"name": "r²SCAN with spin–orbit coupling", "program": "dft", "known_error": "In our tests on 11 semiconductors with no atom heavier than tellurium, r²SCAN's split-off energies were typically 5% under the measured ones (in Carrier and Wei, arXiv:cond-mat/0403409), while its gaps are usually too narrow, and its spin splittings have had only one test against measurement (Sakano et al., arXiv:1205.3005)."}, "notes": ["The bands, and so the gap, were made self-consistent with spin–orbit coupling, with no atom moved.", "The crystal has an inversion, which with time reversal keeps every level twofold, so no band's spins are split.", "Coordinates of k are in the reciprocal axes of the conventional cell.", "The remaining notes are on the crystal's structure and ground state.", "Few compounds of Pa have been made, so a missing competing phase is likelier than usual.", "The gap in r²SCAN+rVV10 is typically 20 to 30% too narrow, by our tests.", "With spin–orbit coupling a gap in r²SCAN+rVV10 is usually too narrow, so it needn't be nearer the real one than the gap without."], "caution": "The crystal's structure or ground state is in some doubt; see the notes after the results.", "structure": {"cell": {"a": 14.247, "b": 4.159, "c": 7.065, "beta": 120.23}, "sites": [["Y", "2a", 0, 0, 0], ["Pa", "2d", 0, 0.5, 0.5], ["Se", "4i", 0.1242, 0, 0.7816], ["Se", "4i", 0.3779, 0, 0.6989]], "relaxed_in": "r²SCAN+rVV10", "starting_structure": "a calculated one from the Alexandria database"}, "values": {"r²SCAN_gap_without_the_coupling_eV": 1.21, "r²SCAN_gap_with_the_coupling_eV": 1.02, "valence_top_at": "zone-boundary point k = (1, 0, −0.5)", "conduction_bottom_at": "zone-boundary point k = (0.5, 0.5, 0)", "valence_spin_splitting_meV": 0, "valence_spin_splitting_coefficient_α_eV_Å": 0, "conduction_spin_splitting_meV": 0, "conduction_spin_splitting_coefficient_α_eV_Å": 0}, "ground_state": {"method": "r²SCAN+rVV10", "program": "dft", "energy_above_hull_meV_per_atom": 25, "magnetic_order": "none"}, "notes_on_the_results": {"notes": ["Without the coupling, the conduction edge at the zone-boundary point k = (1, 0, −0.5) has three levels within 330 meV. With it, the second pair of levels there lies 343 meV higher than the first, and the third 517 meV higher. The closest fit to one threefold level has a split-off energy of 356 meV. That doesn't count as a value, since they may be unrelated f levels of Pa.", "Without the coupling, the valence edge isn't a threefold level that lies clear of the other bands, so it gets no split-off energy.", "The remaining notes are on the crystal's structure and ground state.", "The crystal lies 25 meV per atom above another structure of this formula, one from our own calculations in space group P-1."]}, "run_times": {"this_property": ["r²SCAN single point, 2 runs (6 atoms): 6 s (48 k-points) and 13 s (225 k-points) on 4 vCPUs (AMD EPYC).", "r²SCAN single point with band energies, 3 runs (6 atoms, 48 k-points): from 7 s (bands at 20 k-points) to 12 s (bands at 106 k-points) on 4 vCPUs, summing to 27 s.", "r²SCAN+SOC single point with band energies (6 atoms, 48 k-points, with a search for the band edges over many further k-points): 12 s on 16 vCPUs (AMD EPYC).", "Together these used 6.3 vCPU-minutes."]}}